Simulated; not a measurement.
{"formula": "Ba2CeThO6", "space_group": "P2_1/c", "property": "band gap", "method": {"name": "HSE06, without phonons or spin–orbit coupling, but for the values that name the coupling", "program": "dft", "known_error": "In our three tests on gaps that end in an empty f level, HSE06 without spin–orbit coupling lay 0 to 1.1 eV above the measured optical gap."}, "notes": ["The change that spin–orbit coupling makes to the gap is from HSE06 made self-consistent with it.", "Coordinates of k are in the reciprocal axes of the conventional cell."], "values": {"band_gap_eV": 4.09, "gap_type": "indirect, but nearly direct", "valence_top_at": "Γ", "conduction_bottom_at": "zone-boundary point k = (0.5, 0, 0)", "least_direct_gap_eV": 4.1, "least_direct_gap_at": "Γ", "band_gap_with_spin_orbit_eV": 3.67, "least_direct_gap_with_spin_orbit_eV": 3.7}, "structure": {"cell": {"a": 6.3, "b": 6.319, "c": 10.894, "beta": 125.22}, "sites": [["Ba", "4e", 0.2413, 0.0275, 0.7498], ["Ce", "2a", 0, 0, 0], ["Th", "2d", 0.5, 0, 0.5], ["O", "4e", 0.1664, 0.2183, 0.4533], ["O", "4e", 0.2341, 0.7131, 0.4535], ["O", "4e", 0.3332, 0.0233, 0.2469]], "relaxed_in": "r²SCAN", "starting_structure": "a calculated one from the Alexandria database"}, "ground_state": {"method": "r²SCAN", "program": "dft", "energy_above_hull_meV_per_atom": 8, "band_gap_eV": 2.4, "band_gap_with_spin_orbit_eV": 2.05, "magnetic_order": "none"}, "run_times": {"this_property": ["HSE06 single point with band energies, 2 runs (20 atoms): 91 s (12 k-points, bands at 1 k-point) and 3.2 min (36 k-points, bands at 6 k-points) on 16 vCPUs.", "HSE06+SOC single point with band energies (20 atoms, 12 k-points, bands at 1 k-point): 4.8 min on 32 vCPUs (Intel Xeon).", "Together these used 3.8 vCPU-hours."]}}